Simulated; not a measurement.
{"title": "The residual resistivity of TaSi2 (C40) with O between the sites, 3.2 for each 100 of all its sites", "composition, at.%": {"Ta": 32.3, "Si": 64.6, "O": 3.1}, "the perfect crystal": "TaSi2 (C40), P6_222 (180)", "series": ["The residual resistivity of TaSi2 (C40) with O between the sites", "The residual resistivity of TaSi2 (C40) with defects, about 3 for each 100 of all the crystal's sites", "The residual resistivity of conductors with O between the sites, about 3 for each 100 of all the crystal's sites"], "method": "The Kubo–Greenwood formula, summed by our own script on the levels and velocities of plane-wave PAW DFT in VASP 6.6.1, in r²SCAN, PBEsol and LDA, all on structures that PBEsol relaxed at 520 eV on 2×2×2 k-points. Each method has one self-consistent run on each cell, on 8 other inequivalent k-points, at 400 eV, with a Gaussian smearing of 0.1 eV and the PBE PAW datasets O, Si and Ta. The runs have no spin, and no moments were tried. A periodic cell conducts perfectly by itself, so each one's conductivity, as a mean over directions, was summed with an added scattering rate η of 0.1 to 0.5 eV (a Lorentzian's half width), and fitted to 1/(ρ + aη) + cη. The result is the cells' mean ρ, and the extrapolation is our own. The atoms are at rest, so it leaves out phonons, as well as grain boundaries, surfaces, spin–orbit coupling and localisation beyond the cell.", "structures found by": "Three supercells of different shapes each had 63 Ta and 126 Si sites. In each, 6 O atoms were put at random, but at least 2.45 Å apart, on images of one place. That place is the lowest that the learned potential PET-MAD found for a lone one, by relaxing it from 8 holes and points between neighbours. Each cell was shaken and relaxed on PET-MAD, and PBEsol then relaxed its atoms and its cell. The disorder is frozen in, and wasn't annealed. We didn't calculate whether the crystal would hold so much, or would hold it in this form, so a real film may instead have other defects, clusters or a second phase.", "our tests": "We compared about 680 of our results with about 3 defects for each 100 sites, in PBEsol, with the dilute limit by another method and program, which they needn't match exactly. In hosts with ample carriers, about 530 defects with no spin gave a median of 0.99 times that limit, with four fifths between 0.78 and 1.22 times, and all between 0.3 and 2.5. Another 70 weak scatterers, whose limit is under 5 µΩ·cm, gave 0.8 to 2.3 times, and 34 that were run with spin 0.2 to 1.9. In semimetals and other hosts with few carriers, 46 gave 0.1 to 3.3 times. That leaves out the cases that we call unresolved and ten whose guests lay in another place, and no larger amount was compared. The functionals share these errors, so their spread is no bound on them.", "lab check": "This method narrowly passed its lab check on crystals. r²SCAN (or PBEsol, for three with moments) was off by a factor of 1.32 on average, where our limit for passing is 1.35, against the measured residual resistivities of 21 crystals with 2 to 26% of vacancies or solutes. It gave 0.6 to 1.3 times the measured value, but 3.5 times for one nitride whose perfect crystal is unstable. It put in the right order all ten pairs that differ only in amount, and whose measured values differ by over 20%. None had interstitials or exchanged atoms, and none was of NiAl, TiN, Ru, Mo, Rh or Ir.", "results": {"r²SCAN": {"the residual resistivity, in µΩ·cm": 120, "the same from each cell alone, µΩ·cm": [122, 106, 131], "the same from η of 0.2 to 0.6 eV, µΩ·cm": 132, "the same for the perfect crystal, which should give zero, µΩ·cm": 5.6, "states at the Fermi level, per eV and atom": 0.31, "the perfect crystal's states there": 0.34}, "PBEsol": {"the residual resistivity, in µΩ·cm": 119, "the same from each cell alone, µΩ·cm": [120, 106, 132], "the same from η of 0.2 to 0.6 eV, µΩ·cm": 131, "the same for the perfect crystal, which should give zero, µΩ·cm": 6.5, "states at the Fermi level, per eV and atom": 0.34, "the perfect crystal's states there": 0.38}, "LDA": {"the residual resistivity, in µΩ·cm": 120, "the same from each cell alone, µΩ·cm": [120, 107, 134], "the same from η of 0.2 to 0.6 eV, µΩ·cm": 132, "the same for the perfect crystal, which should give zero, µΩ·cm": 6.4, "states at the Fermi level, per eV and atom": 0.34, "the perfect crystal's states there": 0.37}}, "the methods' range, as % of their mean": 1, "the resistivity over the number of defects for each 100 of all the sites, µΩ·cm": {"r²SCAN": 38, "PBEsol": 37, "LDA": 38}, "each element's rough share of the states at the Fermi level within the atoms' spheres, in r²SCAN, %": {"Ta": 83, "Si": 16, "O": 1}, "the relaxed cells, in PBEsol": {"density, g/cm³": 9.05, "the perfect crystal's density, g/cm³": 9.16, "swelling over the perfect crystal with as many sites, % by volume (unsure by 0.5 points or more)": 1.8, "a guest's mean number of host atoms within 1.25 times its distance from the second nearest": {"Si": 2.0, "Ta": 0.3}, "the largest principal strain of any cell against the perfect crystal, at equal volumes, % (unsure by up to 2 points)": 0.4, "rms move of the atoms from their sites, Å": 0.12, "shortest and typical distance from an atom of the first element to the nearest of the second, Å": {"O–O": [2.37, 4.52], "O–Ta": [2.02, 2.24], "O–Si": [1.65, 1.69], "Ta–Ta": [3.04, 3.22], "Ta–Si": [2.44, 2.6], "Si–Si": [2.31, 2.55]}}, "the first cell": {"vectors, Å": [[-11.968, 4.132, 0.006], [2.407, 4.15, -13.263], [-7.181, -12.404, -6.61]], "atoms, Å": [["O", -7.56, -2.9, -8.42], ["O", -13.24, -4.15, -13.27], ["O", -5.39, 1.14, -15.45], ["O", -5.92, -4.18, -13.29], ["O", -13.08, -0.25, -6.37], ["O", -6.09, -8.25, -6.6], ["Si", -9.54, -1.29, -16.57], ["Si", -13.18, -0.61, -14.33], ["Si", -13.11, -4.82, -5.52], ["Si", -11.86, -2.8, -16.68], ["Si", -8.37, -3.46, -14.37], ["Si", -13.19, -7.64, -5.56], ["Si", -7.18, -5.4, -9.97], ["Si", -10.9, -4.83, -7.71], ["Si", -8.38, -4.81, -12.18], ["Si", -9.57, -6.98, -9.94], ["Si", -5.92, -7.36, -8.03], ["Si", -8.42, -7.6, -12.18], ["Si", -4.74, -1.38, -16.54], ["Si", -8.45, -0.65, -14.36], ["Si", -8.27, -4.84, -5.43], ["Si", -7.17, -2.84, -16.55], ["Si", -3.49, -3.45, -14.38], ["Si", -8.48, -7.63, -5.52], ["Si", -9.56, -1.3, -9.91], ["Si", -13.26, -0.81, -7.96], ["Si", -10.7, -0.66, -12.15], ["Si", -11.97, -2.86, -9.98], ["Si", -8.73, -3.64, -7.48], ["Si", -10.76, -3.45, -12.16], ["Si", -9.57, -1.29, -3.28], ["Si", -10.82, 3.49, -14.34], ["Si", -10.69, -0.65, -5.48], ["Si", -11.95, -2.81, -3.27], ["Si", -6.18, 0.51, -14.09], ["Si", -10.83, -3.47, -5.46], ["Si", -14.38, -1.35, -10.05], ["Si", -5.96, -4.87, -7.75], ["Si", -3.5, -4.79, -12.19], ["Si", -4.72, -6.94, -10.08], ["Si", -13.11, -3.47, -7.72], ["Si", -15.61, -3.49, -12.2], ["Si", -14.34, -1.29, -3.31], ["Si", -3.58, -0.69, -14.35], ["Si", -3.63, -4.84, -5.53], ["Si", -2.35, -2.83, -16.59], ["Si", -10.71, 0.68, -14.35], ["Si", -15.54, -3.48, -5.52], ["Si", -4.76, -1.32, -9.88], ["Si", -8.43, -0.61, -7.69], ["Si", -5.86, -0.65, -12.04], ["Si", -7.15, -2.83, -10.04], ["Si", -3.5, -3.48, -7.73], ["Si", -5.9, -3.18, -11.95], ["Si", -4.76, -1.28, -3.3], ["Si", -6.03, 3.52, -14.34], ["Si", -5.92, -0.62, -5.51], ["Si", -6.89, -2.65, -3.57], ["Si", -1.15, 0.66, -14.34], ["Si", -6.03, -3.57, -5.62], ["Si", -7.18, 2.82, -9.93], ["Si", -10.81, 3.49, -7.74], ["Si", -8.31, 3.49, -12.14], ["Si", -9.57, 1.33, -9.92], ["Si", -5.91, 0.68, -7.72], ["Si", -8.43, 0.67, -12.11], ["Si", -7.19, 2.82, -3.31], ["Si", -10.83, 3.47, -1.11], ["Si", -8.34, 3.48, -5.52], ["Si", -9.58, 1.33, -3.3], ["Si", -5.93, 0.66, -1.1], ["Si", -8.44, 0.68, -5.5], ["Si", -11.94, 2.82, -9.95], ["Si", -3.59, -0.61, -7.71], ["Si", -1.12, -0.65, -12.15], ["Si", -2.36, -2.82, -9.94], ["Si", -10.72, 0.66, -7.71], ["Si", -13.19, 0.66, -12.14], ["Si", -11.97, 2.83, -3.3], ["Si", -3.65, -0.67, -1.1], ["Si", -1.14, -0.56, -5.55], ["Si", -2.46, -2.81, -3.25], ["Si", -8.31, 4.8, -14.35], ["Si", -13.15, 1.04, -5.29], ["Si", -2.4, 2.82, -9.96], ["Si", -6.03, 3.5, -7.74], ["Si", -3.54, 3.49, -12.16], ["Si", -4.77, 1.34, -9.92], ["Si", -1.13, 0.69, -7.76], ["Si", -3.64, 0.68, -12.16], ["Si", -9.59, -9.59, -9.94], ["Si", -13.23, -8.95, -7.74], ["Si", -10.71, -8.92, -12.13], ["Si", -4.78, 1.35, -3.32], ["Si", -1.15, 0.66, -1.13], ["Si", -3.63, 0.7, -5.51], ["Si", -11.97, -5.42, -16.56], ["Si", -15.62, -4.82, -14.39], ["Si", -13.09, -4.79, -18.78], ["Si", -7.17, 5.47, -9.95], ["Si", -10.72, -7.61, -14.35], ["Si", -6.03, 4.82, -12.15], ["Si", -11.92, -5.49, -9.85], ["Si", -15.57, -4.82, -7.73], ["Si", -13.13, -5.12, -11.88], ["Si", -14.38, -6.96, -9.92], ["Si", -10.73, -7.61, -7.73], ["Si", -13.23, -7.64, -12.15], ["Si", -9.58, 6.93, -9.97], ["Si", -8.43, -8.92, -14.37], ["Si", 1.24, 3.47, -12.17], ["Si", 0.0, 1.33, -9.96], ["Si", -8.32, 4.8, -7.74], ["Si", -10.81, 4.8, -12.16], ["Si", -16.76, -5.43, -9.92], ["Si", -8.46, -8.94, -7.75], ["Si", -5.92, -8.92, -12.16], ["Si", -7.19, -11.06, -9.94], ["Si", -15.52, -7.62, -7.72], ["Si", -10.81, 4.82, -5.52], ["Si", -14.27, -1.29, -16.51], ["Si", -6.01, -5.15, -14.67], ["Si", -5.97, -9.28, -5.27], ["Si", -4.79, -6.99, -16.59], ["Si", -13.1, -3.17, -14.65], ["Si", -15.61, -3.52, -18.81], ["Si", -7.26, -5.46, -16.69], ["Si", -10.76, -4.81, -14.37], ["Si", -8.34, -4.78, -18.83], ["Si", -9.59, -6.96, -16.58], ["Si", -5.92, -7.66, -14.36], ["Si", -1.25, 4.8, -12.17], ["Ta", -15.56, -6.2, -5.53], ["Ta", -10.75, -2.07, -14.38], ["Ta", -9.56, -4.13, -16.6], ["Ta", -10.76, -6.18, -12.13], ["Ta", -8.4, -6.19, -7.75], ["Ta", -7.19, -8.25, -10.0], ["Ta", -10.77, -6.21, -5.5], ["Ta", -5.96, -2.07, -14.36], ["Ta", -4.77, -4.12, -16.58], ["Ta", -13.15, -2.09, -12.19], ["Ta", -10.77, -2.09, -7.73], ["Ta", -9.64, -4.2, -9.97], ["Ta", -13.15, -2.14, -5.46], ["Ta", -8.39, 2.08, -14.33], ["Ta", -7.15, 0.0, -16.54], ["Ta", -5.98, -6.18, -12.19], ["Ta", -15.55, -2.09, -7.76], ["Ta", -14.37, -4.13, -9.93], ["Ta", -5.99, -6.25, -5.52], ["Ta", -13.14, 2.08, -14.36], ["Ta", -11.93, 0.03, -16.57], ["Ta", -8.36, -2.07, -12.14], ["Ta", -5.87, -2.01, -7.65], ["Ta", -4.74, -4.13, -9.93], ["Ta", -8.39, -2.04, -5.47], ["Ta", -3.6, 2.09, -14.36], ["Ta", -4.79, -4.16, -3.32], ["Ta", -10.76, 2.06, -12.15], ["Ta", -8.37, 2.09, -7.72], ["Ta", -7.16, 0.04, -9.91], ["Ta", -10.76, 2.11, -5.52], ["Ta", -8.39, 2.07, -1.1], ["Ta", -7.17, 0.05, -3.31], ["Ta", -3.53, -2.04, -12.13], ["Ta", -1.19, -1.97, -7.77], ["Ta", -11.95, -0.01, -9.96], ["Ta", -3.6, -2.07, -5.54], ["Ta", -1.21, -2.07, -1.11], ["Ta", -11.95, 0.02, -3.25], ["Ta", -5.97, 2.09, -12.11], ["Ta", -3.58, 2.09, -7.73], ["Ta", -2.37, 0.0, -9.94], ["Ta", -5.99, 2.08, -5.52], ["Ta", -10.78, -10.34, -7.73], ["Ta", -2.39, 0.01, -3.31], ["Ta", -8.37, 6.21, -12.16], ["Ta", -13.17, -6.18, -14.36], ["Ta", -4.79, 4.16, -9.94], ["Ta", -15.59, -6.22, -12.13], ["Ta", -13.19, -6.22, -7.72], ["Ta", -11.98, -8.27, -9.93], ["Ta", -1.21, 2.08, -12.16], ["Ta", 1.19, 2.07, -7.75], ["Ta", -9.57, 4.15, -9.95], ["Ta", -1.18, 2.11, -5.54], ["Ta", -6.0, -10.33, -7.74], ["Ta", -9.59, 4.16, -3.31], ["Ta", -6.01, -6.23, -18.8], ["Ta", -15.54, -2.08, -14.39], ["Ta", -14.36, -4.13, -16.61], ["Ta", -10.76, -6.19, -18.78], ["Ta", -8.39, -6.21, -14.4], ["Ta", -7.18, -8.27, -16.58]]}, "run_times": ["relaxations with the learned potential PET-MAD, and not DFT, 5 runs (55 to 195 atoms): 24 to 48 s each on 4 vCPUs (AMD EPYC).", "PBEsol relaxation, in VASP, 9 runs (189 to 195 atoms): 399 to 3,269 s each on 32 vCPUs (AMD EPYC, Intel Xeon).", "r²SCAN single point with optical matrix elements, in VASP, 6 runs (189 to 195 atoms): 995 to 1,651 s each on 32 vCPUs (AMD EPYC, Intel Xeon).", "PBEsol single point with optical matrix elements, in VASP, 6 runs (189 to 195 atoms): 583 to 1,357 s each on 32 vCPUs (AMD EPYC, Intel Xeon).", "LDA single point with optical matrix elements, in VASP, 6 runs (189 to 195 atoms): 651 to 1,125 s each on 32 vCPUs (AMD EPYC, Intel Xeon)."]}